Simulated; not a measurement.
{"formula": "Tl2Pb3USe6", "space_group": "C2/m", "property": "relaxed structure and formation energy", "method": {"name": "r²SCAN+rVV10", "program": "dft", "known_error": "On compounds of Pa to Cm in our tests, with or without rVV10, it missed over 50 measured formation enthalpies by 0.07 to 0.08 eV per atom and 147 volumes by 2.2% on average. Its competing phases and elements may have used any of our builds. Put on one zero, their energies agreed within 0.13 meV per atom in nine of ten, but about one magnetic run in fifty ended in another state."}, "notes": ["A learned potential took the relaxation's first steps, and DFT finished it. No distortion of lower symmetry was looked for, except any that an order of spins or orbitals brings, so the crystal may be unstable against one.", "The values with spin–orbit coupling rest on a further run, with no atom moved and the spins started along c. All the others leave it out. With Pa to Cm we haven't tested the coupling's effect on the formation energy against measurement, and it can differ much between functionals and between programs.", "The hull is built from a list of measured and predicted phases of these elements, in the same method. Most of those were relaxed by a learned potential and then loosely by DFT, which in a few left the potential's cell as it was.", "In our tests the cohesive energies of Th to Cm missed by up to 1 eV per atom.", "Without spin–orbit coupling, which lowers free atoms of Tl, Pb, Bi and Po, the cohesive energy is too high.", "A label such as Pb1 counts that element's sites, in the structure's order.", "The formation energy is relative to hcp Tl, fcc Pb, α-U and trigonal Se.", "Our list of phases has no other structure of this formula, so none was compared.", "A partly filled 5f shell has several states in r²SCAN, and a calculation can end in one that is up to 0.1 eV per atom above the lowest, with another gap and another ranking of the magnetic orders.", "The moments on uranium are the spins alone, without the orbital moment, which opposes the spin and is usually as large or larger. The real moments on uranium, and their order, may be quite different, or they may vanish.", "Uranium has no stable isotope, so this crystal is radioactive.", "Its gap is called direct or indirect in the zone of the magnetic cell, which is twice as large as the crystal's primitive cell and folds its bands. r²SCAN puts the filled 5f levels of uranium too high and the empty ones too low, so the real gap may be much wider than r²SCAN's.", "Its band edges weren't searched for again with spin–orbit coupling, so its gap with that may be too wide. Its two gaps alone don't show whether spin–orbit coupling has inverted the bands.", "With spin–orbit coupling a gap in r²SCAN+rVV10 is usually too narrow, unless the bands are inverted, so it needn't be nearer the real one than the gap without.", "r²SCAN+rVV10 can choose the wrong magnetic order, or give one to a crystal that really has none."], "caution": "Some of these results are doubtful; see the notes after them.", "structure": {"cell": {"a": 7.718, "b": 13.309, "c": 7.421, "beta": 110.19}, "sites": [["Tl", "4g", 0, 0.1687, 0], ["Pb", "2c", 0, 0, 0.5], ["Pb", "4h", 0, 0.3404, 0.5], ["U", "2b", 0, 0.5, 0], ["Se", "4i", 0.2786, 0, 0.2555], ["Se", "8j", 0.2289, 0.3517, 0.2407]], "relaxed_in": "r²SCAN+rVV10", "before_relaxation": {"source": "a calculated one from the Alexandria database", "space_group": "C2/m", "cell": {"a": 7.805, "b": 13.553, "c": 7.478, "beta": 110.23}, "sites": [["Tl", "4g", 0, 0.1715, 0], ["Pb", "2c", 0, 0, 0.5], ["Pb", "4h", 0, 0.3434, 0.5], ["U", "2b", 0, 0.5, 0], ["Se", "4i", 0.2798, 0, 0.2504], ["Se", "8j", 0.2277, 0.354, 0.2402]]}}, "values": {"formation_energy_eV_per_atom": -0.832, "energy_above_hull_meV_per_atom": 18, "cohesive_energy_eV_per_atom": 3.85, "band_gap_eV": 0.95, "gap_is_direct": false, "least_direct_gap_eV": 1.01, "density_g_per_cm3": 8.09, "volume_Å3_per_atom": 29.81, "magnetic_order": "antiferromagnetic", "kind_of_order_is_decided_in_this_method": false, "net_moment_μB_per_formula_unit": 0.0, "formation_energy_with_spin_orbit_eV_per_atom": -0.757, "band_gap_with_spin_orbit_eV": 0.69, "dimensions_of_bonding": 3, "is_polar": false, "nearest_neighbours_Å": {"U–Se": 2.83, "Pb–Se": 2.93, "Tl–Se": 3.17}, "neighbours": {"Tl": "6 Se (2 at 3.17, 2 at 3.20 and 2 at 3.23 Å) [TlSe₆ octahedron, angles 80 to 95°]", "Pb1": "6 Se (4 at 3.03 and 2 at 3.26 Å) [PbSe₆ octahedron, angles 81 to 99°]", "Pb2": "6 Se (2 at 2.93, 2 at 3.03 and 2 at 3.44 Å)", "U": "6 Se (4 at 2.83 and 2 at 2.96 Å) [USe₆ octahedron]", "Se1": "3 Pb (2 at 2.93 and 1 at 3.26 Å), 1 U at 2.96 Å and 2 Tl at 3.23 Å", "Se2": "1 U at 2.83 Å, 3 Pb (2 at 3.03 and 1 at 3.44 Å) and 2 Tl at 3.17 and 3.20 Å"}, "lowest_mixture_of_other_formulas": [{"formula": "PbSe", "space_group": "Fm-3m", "share_of_atoms": 0.5, "formation_energy_eV_per_atom": -0.669, "structure_is_from": "the Materials Project"}, {"formula": "Tl2USe3", "space_group": "Fddd", "share_of_atoms": 0.5, "formation_energy_eV_per_atom": -1.031, "structure_is_from": "Alexandria"}], "energy_above_that_mixture_meV_per_atom": 18}, "notes_on_the_results": {"notes": ["The lowest orders that were compared lie within 1 meV per magnetic atom of each other, so in this method the crystal would order only below about 10 K, if at all, unless other pairs of spins couple more strongly.", "Through its 6 Se, Tl shares edges with 3 Tl, 6 Pb and 3 U, and corners with 6 Pb. Through its 6 Se, each Pb shares edges with 4 Tl, 6 Pb and 2 U, and corners with 4 Tl and 2 U. Through its 6 Se, U shares edges with 6 Tl and 6 Pb, and corners with 6 Pb.", "The magnetic order is undecided, since the lowest states are too close to rank with confidence.", "The gap depends on the order: in r²SCAN+rVV10 and on the same k-points, another state, with a net moment of 2.0 μB per formula unit, has a gap that is 0.20 eV narrower."]}, "run_times": {"relaxation_and_ground_state": ["The learned potential PET-OMat, first guess at the structure, which DFT may not use (12 atoms): 11 s on 4 vCPUs (AMD EPYC).", "r²SCAN+rVV10 single point, 5 runs (12 atoms): from 13 s (36 k-points, light settings) to 2.1 min (3×3×3 k-mesh, spin-polarised) on 4 vCPUs (Intel Xeon), summing to 5.0 min.", "r²SCAN+rVV10 single point, 8 runs (spin-polarised): from 20 s (24 atoms, 18 k-points, light settings) to 67 s (12 atoms, 160 k-points) on 16 vCPUs, summing to 4.3 min.", "r²SCAN+rVV10 relaxation, 2 runs (spin-polarised): 5.2 min (24 atoms, 75 k-points, 2 steps) and 5.8 min (12 atoms, 60 k-points, 8 steps) on 16 vCPUs (Intel Xeon).", "r²SCAN+rVV10 relaxation, 2 runs (12 atoms, spin-polarised, 2 steps): 4.5 min (5×5×5 k-mesh) and 6.0 min (150 k-points) on 32 vCPUs (Intel Xeon).", "r²SCAN+rVV10 relaxation, with its SCF unconverged, 2 runs (12 atoms, spin-polarised, 3 steps): 5.9 min (5×5×5 k-mesh) and 8.3 min (150 k-points) on 16 vCPUs (Intel Xeon).", "r²SCAN+rVV10 single point with band energies, 3 runs (24 atoms, spin-polarised): from 40 s (24 k-points, bands at 13 k-points) to 3.8 min (75 k-points, bands at 53 k-points) on 16 vCPUs (Intel Xeon), summing to 7.2 min.", "r²SCAN+rVV10+SOC single point with band energies (24 atoms, 24 k-points, bands at 13 k-points): 5.4 min on 16 vCPUs (AMD EPYC).", "Together these used 17 vCPU-hours."]}}